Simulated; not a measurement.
{"material": "amorphous Ba₀.₅Y₀.₅O₁.₀₇N₀.₁₂ on Si", "family": "amorphous insulators on silicon, germanium and other cubic channels", "design": {"channel": "Si", "host": "Y", "guest": "Ba", "share": 0.5, "nitrogen": 0.1}, "what": "one cell of amorphous Ba₀.₅Y₀.₅O₁.₀₇N₀.₁₂", "formula": "Ba21Y21N5O45", "method": "Quenched from the melt with the learned potential PET-MAD, which also gave the vibrations, and relaxed with its cell in r²SCAN (our DFT code). The gap with vibrations is from one snapshot, so its difference from the gap at rest is noisy. A gap is at Γ. It passes over one filled level for every 20 anions, and up to as many empty ones that are spread over fewer than ten atoms. The optical permittivity is from r²SCAN in VASP.", "check_against_measurements": {"summary": "This method failed its check, against internal photoemission from one group on 12 channels and photoemission from seven groups on silicon. Between channels, a change in the insulator's conduction edge over the channel's valence edge was 0.68 eV off (root mean square), where 0.5 was allowed and predicting no change gives 0.70. A change of insulator was 0.69 eV off for electrons, against 0.64, and 0.87 for holes, against 0.92. Without silica, both were about twice as far off as predicting no change. Against internal photoemission, the conduction edges of insulators other than silica lay 0.5 eV too low on silicon, on average, and 0.5 eV too high on germanium. Barriers for holes were 0.7 eV too high on average, and Al₂O₃'s and HfO₂'s on silicon 0.9 to 2.3 eV too high. Nine of the alloy channels weren't compared, SiGe among them. The channel's gap, which the barrier for electrons subtracts, is unchecked, as are the density, the permittivity and the bonds.", "properties": {}}, "caveats": ["By our own rule, a cell is partly crystallised if its cations' strongest Bragg peak is over half a perfect crystal's. Glassy ones have 0.15 to 0.4 of it, and some lie between.", "The hybrid's gaps of these glasses can miss those of real films by about 2 eV either way. Silica's is 9.9 eV against a measured 8.9 (Afanas'ev and Stesmans, 2000)."], "quench_ps": 13.8, "partly_crystallised": true, "density_g_cm3": 4.824, "optical_permittivity_zz": 3.728, "gap_ev": {"r2scan": 1.365, "hse06": 1.976, "dielectric_dependent_pbe0": 2.807, "dielectric_dependent_pbe0_with_vibrations": 2.772}, "cations": {"Ba": {"anions_around": 5.048, "median_bond_angstrom": 2.672}, "Y": {"anions_around": 5.238, "median_bond_angstrom": 2.256}}, "largest_force_left_ev_angstrom": 0.056, "structure_from_learned_potential": {"lattice_angstrom": [[12.47, 0.0, 0.0], [0.0, 12.47, 0.0], [0.0, 0.0, 12.47]], "sites_fractional": [["Ba", 0.457, 0.7256, 0.4989], ["Ba", 0.0736, 0.9954, 0.2824], ["N", 0.1263, 0.3406, 0.9872], ["O", 0.4101, 0.1562, 0.6758], ["Ba", 0.0364, 0.99, 0.9878], ["O", 0.5945, 0.0502, 0.2152], ["Y", 0.901, 0.2453, 0.1922], ["O", 0.9124, 0.5317, 0.6409], ["Ba", 0.2143, 0.7859, 0.1216], ["Y", 0.9481, 0.6628, 0.5217], ["O", 0.5912, 0.3369, 0.6925], ["O", 0.1095, 0.4433, 0.7491], ["Ba", 0.081, 0.9112, 0.6165], ["Y", 0.7269, 0.718, 0.3725], ["O", 0.7827, 0.7507, 0.2078], ["O", 0.207, 0.3776, 0.2329], ["O", 0.3756, 0.3579, 0.4906], ["Ba", 0.2634, 0.4904, 0.5961], ["O", 0.7231, 0.9383, 0.6804], ["O", 0.0967, 0.2973, 0.5369], ["Y", 0.0067, 0.2422, 0.9015], ["O", 0.7355, 0.3079, 0.2468], ["O", 0.9047, 0.5959, 0.8983], ["O", 0.1753, 0.061, 0.1083], ["N", 0.0025, 0.798, 0.4053], ["O", 0.9066, 0.4256, 0.1774], ["N", 0.6897, 0.8934, 0.3903], ["O", 0.561, 0.3757, 0.9326], ["Y", 0.5552, 0.0173, 0.3869], ["O", 0.0144, 0.8544, 0.1427], ["Ba", 0.0246, 0.5323, 0.0553], ["Y", 0.9571, 0.7276, 0.2508], ["Y", 0.5246, 0.4885, 0.7627], ["Ba", 0.2082, 0.1847, 0.6714], ["Ba", 0.5306, 0.9941, 0.6702], ["Ba", 0.7891, 0.1542, 0.6847], ["O", 0.4756, 0.5523, 0.6015], ["N", 0.8579, 0.2855, 0.5227], ["O", 0.2437, 0.8643, 0.2992], ["Y", 0.7505, 0.483, 0.2427], ["O", 0.8922, 0.3048, 0.787], ["Ba", 0.0377, 0.439, 0.3539], ["Y", 0.5038, 0.263, 0.5667], ["O", 0.0808, 0.1125, 0.8169], ["O", 0.6225, 0.1284, 0.5143], ["O", 0.3212, 0.5376, 0.0402], ["O", 0.5988, 0.3497, 0.4323], ["O", 0.8647, 0.5883, 0.3595], ["O", 0.4509, 0.4474, 0.2244], ["Y", 0.2226, 0.4572, 0.8934], ["Ba", 0.777, 0.7298, 0.7542], ["O", 0.1639, 0.0652, 0.4901], ["O", 0.1045, 0.582, 0.49], ["O", 0.5208, 0.6082, 0.9206], ["O", 0.6597, 0.5346, 0.1064], ["O", 0.4592, 0.9261, 0.5066], ["N", 0.3895, 0.0845, 0.3395], ["Y", 0.1825, 0.7147, 0.4014], ["O", 0.9819, 0.7474, 0.6824], ["Ba", 0.7168, 0.4848, 0.5659], ["Y", 0.7329, 0.2319, 0.4098], ["O", 0.3703, 0.2174, 0.0703], ["Ba", 0.2542, 0.2394, 0.3843], ["Ba", 0.5263, 0.2451, 0.206], ["Y", 0.5005, 0.4849, 0.0448], ["O", 0.9269, 0.16, 0.0394], ["Y", 0.9853, 0.1701, 0.46], ["O", 0.1246, 0.6323, 0.2283], ["O", 0.78, 0.7298, 0.5442], ["Y", 0.9747, 0.3742, 0.6447], ["Y", 0.0229, 0.6045, 0.7776], ["O", 0.6163, 0.5865, 0.3691], ["Ba", 0.355, 0.703, 0.9049], ["O", 0.3566, 0.4171, 0.793], ["Y", 0.2885, 0.5209, 0.2138], ["O", 0.856, 0.1252, 0.326], ["O", 0.9204, 0.0389, 0.5598], ["O", 0.0484, 0.2211, 0.2887], ["O", 0.6853, 0.5549, 0.7536], ["Ba", 0.3867, 0.0089, 0.144], ["Ba", 0.7739, 0.9673, 0.2132], ["Y", 0.203, 0.2423, 0.1128], ["Ba", 0.4378, 0.2401, 0.8702], ["O", 0.1584, 0.6238, 0.8909], ["Ba", 0.6123, 0.7307, 0.0789], ["Y", 0.7992, 0.9113, 0.5287], ["O", 0.2555, 0.8064, 0.5296], ["O", 0.3335, 0.5987, 0.3746], ["Y", 0.3013, 0.9619, 0.4372], ["Ba", 0.7629, 0.4433, 0.9006], ["O", 0.4158, 0.808, 0.0608], ["Y", 0.479, 0.4771, 0.3978]]}, "structure_after_r2scan": {"lattice_angstrom": [[12.535, 0.306, -0.004], [0.306, 12.496, 0.232], [-0.004, 0.232, 12.19]], "sites_fractional": [["Ba", 0.4595, 0.7235, 0.4896], ["Ba", 0.0741, 0.9944, 0.28], ["N", 0.1228, 0.3575, 0.0049], ["O", 0.4212, 0.146, 0.6896], ["Ba", 0.0342, 0.0098, 0.9821], ["O", 0.5938, 0.0714, 0.2209], ["Y", 0.9046, 0.2559, 0.1866], ["O", 0.9138, 0.523, 0.6292], ["Ba", 0.2248, 0.7937, 0.1217], ["Y", 0.9444, 0.6635, 0.5153], ["O", 0.5941, 0.3208, 0.7081], ["O", 0.1021, 0.4011, 0.7612], ["Ba", 0.0703, 0.8993, 0.6155], ["Y", 0.724, 0.7243, 0.3662], ["O", 0.7822, 0.7631, 0.1979], ["O", 0.2135, 0.3795, 0.2447], ["O", 0.3795, 0.3536, 0.4994], ["Ba", 0.2685, 0.4911, 0.6025], ["O", 0.7082, 0.9276, 0.6986], ["O", 0.0911, 0.2866, 0.5304], ["Y", 0.0217, 0.271, 0.8904], ["O", 0.7357, 0.3195, 0.2407], ["O", 0.9091, 0.5818, 0.8919], ["O", 0.1759, 0.0611, 0.1081], ["N", 0.0071, 0.7978, 0.3997], ["O", 0.9052, 0.4361, 0.1765], ["N", 0.6817, 0.8971, 0.3873], ["O", 0.5643, 0.3735, 0.9639], ["Y", 0.5464, 0.0216, 0.3939], ["O", 0.0233, 0.8564, 0.1342], ["Ba", 0.0276, 0.5388, 0.0582], ["Y", 0.9601, 0.7336, 0.2438], ["Y", 0.5282, 0.4835, 0.7622], ["Ba", 0.215, 0.1873, 0.676], ["Ba", 0.5137, 0.9671, 0.7004], ["Ba", 0.779, 0.1571, 0.6911], ["O", 0.4803, 0.5458, 0.5963], ["N", 0.8536, 0.2813, 0.5169], ["O", 0.2513, 0.8566, 0.3044], ["Y", 0.7493, 0.4935, 0.2414], ["O", 0.8832, 0.3024, 0.7827], ["Ba", 0.0386, 0.4388, 0.3565], ["Y", 0.5111, 0.2543, 0.5761], ["O", 0.093, 0.1298, 0.8206], ["O", 0.6287, 0.1223, 0.5148], ["O", 0.3178, 0.5525, 0.0384], ["O", 0.601, 0.3461, 0.4401], ["O", 0.8661, 0.5971, 0.356], ["O", 0.4547, 0.4582, 0.2249], ["Y", 0.233, 0.4521, 0.9026], ["Ba", 0.7758, 0.7136, 0.7554], ["O", 0.1542, 0.0552, 0.4937], ["O", 0.1055, 0.5789, 0.4977], ["O", 0.5115, 0.6121, 0.8984], ["O", 0.6582, 0.5551, 0.1012], ["O", 0.4568, 0.9215, 0.5215], ["N", 0.3771, 0.0764, 0.3431], ["Y", 0.1823, 0.7115, 0.4051], ["O", 0.9734, 0.7354, 0.6804], ["Ba", 0.7192, 0.4796, 0.5611], ["Y", 0.732, 0.2277, 0.4022], ["O", 0.361, 0.2206, 0.0705], ["Ba", 0.2559, 0.2364, 0.3958], ["Ba", 0.5302, 0.2614, 0.1856], ["Y", 0.5007, 0.5055, 0.046], ["O", 0.9323, 0.1849, 0.0288], ["Y", 0.984, 0.1611, 0.4588], ["O", 0.1279, 0.636, 0.2313], ["O", 0.7766, 0.7345, 0.541], ["Y", 0.969, 0.3608, 0.6373], ["Y", 0.0227, 0.5829, 0.7643], ["O", 0.6195, 0.5878, 0.3708], ["Ba", 0.3456, 0.7115, 0.8805], ["O", 0.3653, 0.4094, 0.7977], ["Y", 0.2865, 0.5226, 0.2177], ["O", 0.8633, 0.1273, 0.3177], ["O", 0.9076, 0.0317, 0.5613], ["O", 0.0553, 0.2229, 0.2802], ["O", 0.6883, 0.5385, 0.7546], ["Ba", 0.3844, 0.0188, 0.1438], ["Ba", 0.7686, 0.9771, 0.2135], ["Y", 0.1941, 0.2449, 0.1266], ["Ba", 0.4558, 0.2368, 0.879], ["O", 0.1702, 0.6094, 0.8514], ["Ba", 0.6167, 0.7474, 0.055], ["Y", 0.7787, 0.9161, 0.5372], ["O", 0.2549, 0.7953, 0.5399], ["O", 0.3318, 0.5947, 0.3792], ["Y", 0.2969, 0.9538, 0.445], ["Ba", 0.7659, 0.4311, 0.9135], ["O", 0.4197, 0.8215, 0.0314], ["Y", 0.4815, 0.4758, 0.404]]}, "run_times": ["r²SCAN and HSE06 on the channel's crystal in our DFT code (8 atoms): 26 s on 16 vCPUs (Intel Xeon).", "melt, quench and vibrations of the glass with PET-MAD, 6 runs (92 atoms): 1,623 to 1,756 s each on 4 vCPUs (AMD EPYC).", "r²SCAN relaxation of the glass in our DFT code, 6 runs (92 atoms): 208 to 946 s each on 16 vCPUs (AMD EPYC, Intel Xeon).", "levels of the glass in our DFT code, once with HSE06 and twice with dielectric-dependent PBE0, 6 runs (92 atoms): 275 to 505 s each on 16 vCPUs (AMD EPYC, Intel Xeon).", "melt and quench of the insulator on the channel with PET-MAD, 10 runs (204 atoms): 777 to 1,339 s each on 16 vCPUs (AMD EPYC).", "r²SCAN relaxation of the stack in our DFT code, 10 runs (204 atoms): 144 to 577 s each on 16 vCPUs (AMD EPYC, Intel Xeon)."]}